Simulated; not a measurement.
{"material": "amorphous Al₆₆Sc₃₄ oxide", "family": "amorphous high-κ oxides", "design": {"base": "Al", "second": "Sc", "second_percent": 34, "third": null, "third_percent": 0, "fourth": null, "fourth_percent": 0, "nitrogen": 0}, "nominal_atomic_percent": {"Al": 26.4, "O": 60.0, "Sc": 13.6}, "method": "One cell of this glass, which learned potentials quenched from the melt and DFT then relaxed. One cell's values scatter about the glass's. Springs kept the hot anions from pairing. So fast a quench leaves more disorder than a real glass has, and the composition may really crystallise or unmix. VASP then calculated the cells in r²SCAN+rVV10 at one k-point, without spin. A cell counts as relaxed if no force is over 0.15 eV/Å. A learned potential proposes how the ions follow a strain or a field, and directions in which it slides are pinned. That can leave one cell's modulus a fifth too high. The moduli are Voigt's averages, an upper bound. Neighbours are counted within 1.32 times the cation's usual distance to its three nearest anions, and their means are over the cations. The mean bond length averages each kind of bond's median. The formation energy is from the elements' crystals and molecules, whose runs had their own cutoff and k-meshes, with no correction. The electrons' responses are plain r²SCAN's. The spectrum is of independent electrons on a finer mesh, with the empty bands raised by HSE06's shift. Tauc's line is fitted where α is 30,000 to 200,000 per cm, and no gap is given where it ends well below the cells' lowest transitions. The index is at 633 nm, from ε∞ in a finite field, with that spectrum's dispersion.", "check_against_measurements": {"summary": "Against measurements on dense films and bulk glasses of oxides and oxynitrides, this method's mean error, and its root-mean-square error in a change, were: density 1% low and 5% (45 cases); Young's modulus 18% low and 21% (29 cases); index 1% high and 3% (34 cases); dielectric constant κ 3% low and 37% (76 cases); Tauc gap 13% low and 23% (31 cases, and 1 with no value). Over amorphous materials of all sorts, they were 1% high and 2% for 50 bond lengths, and 1% high and 13% for 53 coordination numbers. No formation energy or thermal conductivity was compared.", "properties": {"density": {"bar": "met", "least_change_taken_as_resolved": "12%"}, "Young's modulus": {"bar": "missed, with an error in a change of 21% (23% among films), against a bar of 11% and 64% for predicting no change", "least_change_taken_as_resolved": "26%"}, "refractive index": {"bar": "missed, with an error in a change of 4.1% among films, against a bar of 3.5% and 19% for predicting no change", "least_change_taken_as_resolved": "7%"}, "dielectric constant κ": {"bar": "missed, with an error in a change of 37% (45% among films), against a bar of 15% and 90% for predicting no change", "least_change_taken_as_resolved": "57%"}, "Tauc gap": {"bar": "missed, with an error in a change of 23%, against a bar of 9% and 39% for predicting no change", "least_change_taken_as_resolved": "26%"}, "mean bond length": {"bar": "missed, with an error in a change of 2.7% among films, against a bar of 2% and 22% for predicting no change", "least_change_taken_as_resolved": "4%"}, "mean coordination number": {"bar": "missed, with an error in a change of 13% (15% among films), against a bar of 10% and 69% for predicting no change", "least_change_taken_as_resolved": "17%"}}}, "atoms_in_the_cell": {"Al": 26, "O": 60, "Sc": 14}, "density_g_per_cm3": 3.471, "youngs_modulus_gpa": 145.917, "mean_coordination": 5.175, "mean_bond_length_angstrom": 1.943, "formation_energy_ev_per_atom": -3.421, "static_dielectric_constant": 13.301, "refractive_index": 1.845, "tauc_gap_ev": 5.826, "bulk_modulus_gpa": 118.894, "shear_modulus_gpa": 56.319, "electronic_dielectric_constant": 3.331, "hse06_gap_between_levels_at_gamma_ev": 5.445, "failures": [], "structure_from_the_learned_potential": {"cubic_cell_side_angstrom": 10.326, "positions_angstrom": {"Al": [[3.184, 4.478, 5.779], [8.403, 3.677, 9.229], [4.195, 9.491, 5.214], [9.548, 6.204, 0.095], [1.163, 8.628, 4.543], [6.088, 6.739, 1.99], [5.862, 9.307, 8.118], [3.974, 7.313, 10.212], [2.583, 10.073, 7.576], [4.485, 4.256, 0.824], [10.04, 6.672, 5.885], [0.102, 3.565, 4.084], [8.77, 4.779, 2.22], [2.766, 3.355, 3.209], [5.958, 9.597, 1.014], [0.307, 4.287, 7.041], [6.253, 4.536, 7.07], [4.209, 7.171, 7.355], [3.301, 10.27, 0.399], [0.79, 0.684, 2.714], [3.251, 4.017, 8.492], [7.211, 10.214, 4.08], [0.664, 6.514, 2.78], [7.669, 6.752, 7.95], [8.422, 9.225, 9.189], [2.116, 8.428, 1.721]], "O": [[7.554, 2.359, 10.001], [4.275, 8.785, 1.094], [2.077, 10.238, 1.672], [9.401, 0.115, 8.318], [2.059, 3.932, 7.109], [5.887, 6.322, 7.297], [6.881, 2.826, 7.054], [0.861, 5.713, 10.165], [9.781, 4.654, 5.502], [6.796, 4.92, 5.384], [7.398, 8.572, 7.826], [2.62, 8.325, 7.471], [0.931, 6.729, 4.532], [0.594, 8.424, 2.745], [5.402, 6.854, 3.627], [1.856, 3.77, 4.711], [2.02, 3.119, 9.469], [1.116, 2.416, 2.87], [3.463, 6.203, 6.0], [8.963, 4.531, 0.42], [6.699, 10.007, 9.76], [3.969, 4.567, 4.046], [6.233, 2.515, 4.372], [8.67, 3.406, 3.363], [9.068, 9.56, 0.48], [0.272, 4.783, 2.664], [9.407, 6.698, 1.802], [3.486, 0.471, 6.18], [1.136, 0.09, 4.372], [9.811, 3.256, 8.23], [7.18, 5.457, 2.398], [8.351, 6.793, 6.304], [8.847, 7.309, 9.283], [6.881, 8.116, 1.371], [7.559, 4.975, 8.392], [2.616, 0.381, 9.204], [3.514, 1.877, 3.839], [5.47, 3.352, 1.941], [3.373, 5.954, 8.774], [2.899, 3.974, 1.56], [0.396, 6.039, 7.395], [10.139, 2.2, 5.4], [7.729, 8.535, 4.066], [2.274, 8.05, 10.309], [1.205, 0.762, 7.078], [4.803, 8.131, 8.889], [9.382, 0.349, 2.741], [7.897, 0.752, 5.445], [5.141, 8.491, 6.326], [10.324, 8.558, 5.889], [4.862, 6.047, 0.852], [5.456, 0.056, 4.423], [4.776, 0.87, 0.764], [2.385, 6.761, 2.304], [4.488, 3.736, 6.852], [6.856, 0.302, 2.279], [2.982, 8.585, 4.347], [5.402, 0.647, 7.812], [4.676, 3.559, 9.532], [10.318, 1.949, 0.463]], "Sc": [[1.042, 3.765, 0.73], [0.681, 1.588, 8.935], [8.79, 8.669, 2.253], [5.981, 4.397, 3.675], [3.464, 6.625, 4.014], [8.126, 2.886, 5.342], [5.414, 1.745, 6.099], [5.2, 1.575, 2.822], [9.674, 0.128, 6.313], [1.573, 6.95, 8.687], [8.609, 1.101, 1.024], [5.784, 1.759, 9.441], [1.867, 1.644, 5.322], [6.683, 7.151, 5.329]]}}, "structure_relaxed_by_dft": {"cubic_cell_side_angstrom": 10.31, "positions_angstrom": {"Al": [[3.191, 4.471, 5.749], [8.399, 3.668, 9.189], [4.187, 9.484, 5.21], [9.514, 6.218, 0.094], [1.154, 8.591, 4.575], [6.069, 6.732, 1.973], [5.824, 9.283, 8.079], [3.933, 7.295, 10.192], [2.571, 10.049, 7.581], [4.47, 4.228, 0.813], [10.032, 6.565, 5.876], [0.103, 3.6, 4.045], [8.748, 4.74, 2.185], [2.767, 3.367, 3.23], [5.942, 9.593, 1.012], [0.307, 4.07, 6.855], [6.251, 4.539, 7.067], [4.184, 7.149, 7.345], [3.296, 10.282, 0.419], [0.794, 0.636, 2.787], [3.253, 3.984, 8.433], [7.228, 10.22, 4.085], [0.656, 6.506, 2.749], [7.654, 6.762, 7.94], [8.373, 9.239, 9.191], [2.137, 8.419, 1.718]], "O": [[7.557, 2.355, 9.991], [4.249, 8.777, 1.108], [2.092, 10.244, 1.715], [9.382, 0.125, 8.338], [2.096, 3.692, 6.999], [5.875, 6.319, 7.277], [6.853, 2.814, 7.049], [0.844, 5.74, 10.145], [9.695, 4.708, 5.399], [6.801, 4.898, 5.375], [7.381, 8.58, 7.804], [2.609, 8.305, 7.457], [0.909, 6.722, 4.496], [0.609, 8.443, 2.746], [5.395, 6.84, 3.618], [1.827, 3.954, 4.639], [2.009, 3.149, 9.426], [1.139, 2.354, 3.026], [3.442, 6.195, 5.985], [8.939, 4.539, 0.39], [6.645, 9.989, 9.725], [4.012, 4.551, 4.046], [6.259, 2.496, 4.361], [8.668, 3.347, 3.312], [9.007, 9.61, 0.497], [0.256, 4.768, 2.6], [9.391, 6.712, 1.795], [3.458, 0.468, 6.178], [1.071, 0.081, 4.473], [9.793, 3.218, 8.201], [7.178, 5.457, 2.377], [8.348, 6.787, 6.307], [8.843, 7.328, 9.257], [6.867, 8.112, 1.36], [7.552, 4.977, 8.373], [2.609, 0.389, 9.205], [3.552, 1.937, 3.961], [5.463, 3.34, 1.941], [3.336, 5.918, 8.719], [2.89, 3.925, 1.566], [0.492, 5.844, 7.318], [10.204, 2.391, 5.559], [7.712, 8.53, 4.068], [2.245, 8.039, 10.281], [1.19, 0.745, 7.094], [4.782, 8.099, 8.876], [9.364, 0.347, 2.773], [8.004, 0.776, 5.394], [5.119, 8.477, 6.321], [0.037, 8.475, 5.968], [4.838, 6.026, 0.842], [5.469, 0.074, 4.453], [4.776, 0.882, 0.774], [2.381, 6.739, 2.281], [4.506, 3.771, 6.841], [6.836, 0.306, 2.291], [2.976, 8.58, 4.33], [5.392, 0.647, 7.755], [4.662, 3.529, 9.507], [0.014, 1.999, 0.5]], "Sc": [[1.043, 3.823, 0.671], [0.673, 1.58, 8.941], [8.771, 8.675, 2.245], [6.001, 4.388, 3.657], [3.447, 6.6, 3.998], [8.102, 2.894, 5.345], [5.328, 1.786, 6.065], [5.189, 1.57, 2.829], [9.682, 0.051, 6.353], [1.523, 6.92, 8.615], [8.614, 1.179, 1.094], [5.804, 1.744, 9.388], [1.86, 1.696, 5.362], [6.68, 7.144, 5.325]]}}, "run_times": ["melt and quench on the learned potential PET-MAD-S 1.6 (with VASP's single points, to correct its pressure), 6 runs (100 atoms): 3,827 to 7,983 s each on 4 vCPUs (AMD EPYC, Intel Xeon).", "r²SCAN+rVV10 relaxation in VASP, 6 runs (100 atoms): 215 to 1,159 s each on 16 vCPUs (AMD EPYC, Intel Xeon).", "r²SCAN response to a field in VASP, 4 runs (100 atoms): 725 to 1,740 s each on 16 vCPUs (AMD EPYC, Intel Xeon).", "r²SCAN+rVV10 force constants in VASP, 4 runs (100 atoms): 479 to 992 s each on 16 vCPUs (AMD EPYC, Intel Xeon).", "r²SCAN+rVV10 elastic constants in VASP, 6 runs (100 atoms): 694 to 1,860 s each on 16 vCPUs (AMD EPYC, Intel Xeon).", "HSE06 levels in VASP, 4 runs (100 atoms): 149 to 238 s each on 16 vCPUs (AMD EPYC, Intel Xeon).", "r²SCAN optical spectrum in VASP, 4 runs (100 atoms): 505 to 707 s each on 16 vCPUs (AMD EPYC, Intel Xeon)."]}